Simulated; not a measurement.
{"material": "amorphous Zr₆₁Ti₂₀La₁₂Hf₇ oxide", "family": "amorphous high-κ oxides", "design": {"base": "Zr", "second": "La", "second_percent": 12, "third": "Hf", "third_percent": 7, "fourth": "Ti", "fourth_percent": 20, "nitrogen": 0}, "nominal_atomic_percent": {"Hf": 2.38, "La": 4.08, "O": 65.99, "Ti": 6.8, "Zr": 20.75}, "method": "One cell of this glass, which learned potentials quenched from the melt and DFT then relaxed. One cell's values scatter about the glass's. Springs kept the hot anions from pairing. So fast a quench leaves more disorder than a real glass has, and the composition may really crystallise or unmix. VASP then calculated the cells in r²SCAN+rVV10 at one k-point, without spin. A cell counts as relaxed if no force is over 0.15 eV/Å. A learned potential proposes how the ions follow a strain or a field, and directions in which it slides are pinned. That can leave one cell's modulus a fifth too high. The moduli are Voigt's averages, an upper bound. Neighbours are counted within 1.32 times the cation's usual distance to its three nearest anions, and their means are over the cations. The mean bond length averages each kind of bond's median. The formation energy is from the elements' crystals and molecules, whose runs had their own cutoff and k-meshes, with no correction. The electrons' responses are plain r²SCAN's. The spectrum is of independent electrons on a finer mesh, with the empty bands raised by HSE06's shift. Tauc's line is fitted where α is 30,000 to 200,000 per cm, and no gap is given where it ends well below the cells' lowest transitions. The index is at 633 nm, from ε∞ in a finite field, with that spectrum's dispersion.", "check_against_measurements": {"summary": "Against measurements on dense films and bulk glasses of oxides and oxynitrides, this method's mean error, and its root-mean-square error in a change, were: density 1% low and 5% (45 cases); Young's modulus 18% low and 21% (29 cases); index 1% high and 3% (34 cases); dielectric constant κ 3% low and 37% (76 cases); Tauc gap 13% low and 23% (31 cases, and 1 with no value). Over amorphous materials of all sorts, they were 1% high and 2% for 50 bond lengths, and 1% high and 13% for 53 coordination numbers. No formation energy or thermal conductivity was compared.", "properties": {"density": {"bar": "met", "least_change_taken_as_resolved": "12%"}, "Young's modulus": {"bar": "missed, with an error in a change of 21% (23% among films), against a bar of 11% and 64% for predicting no change", "least_change_taken_as_resolved": "26%"}, "refractive index": {"bar": "missed, with an error in a change of 4.1% among films, against a bar of 3.5% and 19% for predicting no change", "least_change_taken_as_resolved": "7%"}, "dielectric constant κ": {"bar": "missed, with an error in a change of 37% (45% among films), against a bar of 15% and 90% for predicting no change", "least_change_taken_as_resolved": "57%"}, "Tauc gap": {"bar": "missed, with an error in a change of 23%, against a bar of 9% and 39% for predicting no change", "least_change_taken_as_resolved": "26%"}, "mean bond length": {"bar": "missed, with an error in a change of 2.7% among films, against a bar of 2% and 22% for predicting no change", "least_change_taken_as_resolved": "4%"}, "mean coordination number": {"bar": "missed, with an error in a change of 13% (15% among films), against a bar of 10% and 69% for predicting no change", "least_change_taken_as_resolved": "17%"}}}, "known_limit": "In the comparison with measurements, five of nine films with much La or Zr had a calculated κ of 1.6 to 1.8 times the measured one, though two of LaLuO₃ had a third too little. So a rise in κ that comes from adding either may not be real.", "atoms_in_the_cell": {"Hf": 2, "La": 4, "O": 66, "Ti": 7, "Zr": 21}, "density_g_per_cm3": 5.542, "youngs_modulus_gpa": 133.636, "mean_coordination": 6.382, "mean_bond_length_angstrom": 2.134, "formation_energy_ev_per_atom": -3.618, "static_dielectric_constant": 24.431, "refractive_index": 2.2, "tauc_gap_ev": 4.466, "bulk_modulus_gpa": 120.455, "shear_modulus_gpa": 50.808, "electronic_dielectric_constant": 4.662, "hse06_gap_between_levels_at_gamma_ev": 4.464, "failures": [], "structure_from_the_learned_potential": {"cubic_cell_side_angstrom": 10.856, "positions_angstrom": {"Hf": [[0.796, 1.458, 8.444], [3.891, 0.532, 6.546]], "La": [[2.487, 0.031, 3.643], [6.02, 9.515, 3.736], [0.453, 2.796, 5.07], [3.257, 8.919, 8.95]], "O": [[2.584, 6.991, 7.79], [9.837, 2.795, 3.015], [3.152, 4.337, 1.408], [5.479, 6.07, 7.381], [9.528, 10.794, 1.64], [1.111, 4.465, 3.562], [2.56, 1.537, 5.432], [5.095, 1.984, 7.264], [10.337, 7.694, 9.203], [3.838, 9.016, 2.983], [0.669, 6.534, 1.981], [3.074, 9.524, 6.036], [4.505, 0.831, 2.577], [10.753, 0.633, 6.714], [6.912, 10.813, 1.951], [3.489, 6.436, 4.988], [8.098, 2.231, 0.464], [7.524, 0.503, 7.471], [5.055, 10.048, 7.876], [0.779, 1.125, 10.645], [7.498, 7.669, 10.753], [0.331, 4.22, 0.721], [6.462, 8.646, 5.9], [9.352, 10.194, 9.793], [6.437, 6.07, 4.906], [0.266, 10.219, 4.063], [4.592, 7.115, 9.972], [0.901, 10.114, 8.888], [9.794, 2.114, 8.962], [0.47, 3.3, 7.295], [5.781, 2.83, 1.412], [7.532, 5.293, 9.406], [8.811, 3.191, 6.078], [5.492, 0.438, 5.23], [2.856, 0.911, 8.275], [2.112, 2.079, 2.463], [10.059, 8.419, 0.96], [6.111, 5.627, 0.678], [4.721, 4.304, 9.876], [1.49, 9.63, 1.89], [3.454, 6.818, 1.595], [3.347, 4.117, 7.307], [9.682, 5.387, 4.396], [7.544, 3.03, 8.682], [8.273, 0.38, 4.583], [1.264, 7.443, 4.148], [10.592, 5.155, 9.032], [0.313, 8.503, 6.594], [5.836, 1.84, 9.844], [6.849, 10.461, 10.314], [7.935, 4.962, 2.633], [6.231, 3.739, 5.877], [4.101, 9.774, 0.303], [3.966, 4.188, 4.0], [7.199, 2.583, 3.894], [1.722, 8.329, 10.721], [1.967, 3.132, 9.331], [2.152, 5.735, 10.103], [7.445, 8.086, 2.334], [3.595, 1.86, 0.129], [9.25, 5.923, 0.826], [8.808, 9.143, 7.054], [8.474, 5.922, 6.73], [6.902, 7.961, 8.298], [0.816, 5.812, 6.349], [9.442, 8.268, 4.41]], "Ti": [[10.259, 9.123, 8.252], [6.451, 6.708, 9.621], [3.099, 8.651, 1.35], [6.741, 9.595, 7.467], [7.569, 6.445, 1.491], [6.804, 6.867, 6.54], [3.805, 5.675, 0.034]], "Zr": [[4.022, 2.585, 8.926], [1.691, 2.759, 0.586], [5.284, 0.661, 0.622], [0.19, 6.486, 10.747], [8.346, 1.531, 2.446], [6.655, 3.703, 10.577], [4.124, 2.848, 2.508], [4.573, 4.873, 5.907], [8.107, 9.482, 0.753], [7.999, 1.149, 9.426], [10.831, 8.467, 2.919], [2.507, 5.772, 3.212], [1.615, 4.996, 8.117], [2.219, 7.72, 5.98], [7.776, 4.461, 4.632], [0.331, 10.026, 0.103], [9.732, 10.231, 5.492], [6.874, 1.787, 5.893], [10.05, 6.818, 5.781], [9.231, 3.918, 8.033], [10.163, 4.755, 2.382]]}}, "structure_relaxed_by_dft": {"cubic_cell_side_angstrom": 10.813, "positions_angstrom": {"Hf": [[0.792, 1.47, 8.42], [3.891, 0.545, 6.497]], "La": [[2.453, 0.015, 3.624], [5.961, 9.46, 3.719], [0.462, 2.759, 5.034], [3.225, 8.914, 8.914]], "O": [[2.636, 6.969, 7.735], [9.765, 2.78, 3.012], [3.176, 4.299, 1.436], [5.558, 6.048, 7.426], [9.485, 10.71, 1.644], [1.098, 4.435, 3.543], [2.59, 1.567, 5.369], [5.111, 1.973, 7.241], [10.32, 7.669, 9.157], [3.772, 8.933, 3.003], [0.676, 6.521, 1.981], [3.064, 9.52, 5.98], [4.486, 0.783, 2.587], [10.703, 0.639, 6.692], [6.87, 10.742, 1.926], [3.494, 6.461, 4.933], [8.067, 2.201, 0.466], [7.559, 0.485, 7.415], [5.028, 10.025, 7.852], [0.765, 1.128, 10.619], [7.426, 7.62, 10.696], [0.346, 4.213, 0.72], [6.425, 8.632, 5.897], [9.296, 10.147, 9.741], [6.419, 6.092, 4.91], [0.236, 10.193, 4.051], [4.57, 7.09, 9.936], [0.897, 10.086, 8.859], [9.753, 2.125, 8.932], [0.474, 3.3, 7.257], [5.729, 2.778, 1.401], [7.556, 5.254, 9.413], [8.759, 3.17, 6.038], [5.503, 0.423, 5.218], [2.838, 0.913, 8.212], [2.125, 2.07, 2.471], [10.004, 8.364, 0.929], [6.041, 5.58, 0.673], [4.712, 4.279, 9.824], [1.455, 9.58, 1.879], [3.449, 6.775, 1.591], [3.372, 4.106, 7.297], [9.634, 5.393, 4.357], [7.496, 3.021, 8.611], [8.247, 0.413, 4.504], [1.159, 7.38, 4.182], [10.565, 5.145, 9.005], [0.333, 8.512, 6.559], [5.827, 1.825, 9.793], [6.8, 10.397, 10.231], [7.876, 4.925, 2.602], [6.189, 3.757, 5.859], [4.075, 9.717, 0.315], [3.941, 4.186, 4.04], [7.102, 2.593, 3.874], [1.713, 8.275, 10.681], [1.953, 3.123, 9.293], [2.171, 5.701, 10.069], [7.405, 8.037, 2.323], [3.568, 1.806, 0.087], [9.211, 5.904, 0.83], [8.776, 9.039, 6.991], [8.483, 5.891, 6.71], [6.915, 7.952, 8.291], [0.845, 5.808, 6.334], [9.358, 8.263, 4.394]], "Ti": [[10.215, 9.092, 8.21], [6.397, 6.64, 9.528], [3.065, 8.596, 1.344], [6.714, 9.576, 7.469], [7.516, 6.407, 1.461], [6.853, 6.877, 6.527], [3.821, 5.634, 0.05]], "Zr": [[4.016, 2.568, 8.882], [1.704, 2.752, 0.591], [5.251, 0.652, 0.614], [0.202, 6.461, 10.705], [8.292, 1.49, 2.475], [6.64, 3.67, 10.554], [4.128, 2.816, 2.584], [4.572, 4.93, 5.907], [8.048, 9.414, 0.726], [7.967, 1.157, 9.384], [10.738, 8.438, 2.901], [2.493, 5.745, 3.197], [1.636, 4.985, 8.088], [2.221, 7.71, 5.939], [7.734, 4.454, 4.609], [0.306, 9.991, 0.102], [9.664, 10.208, 5.477], [6.85, 1.816, 5.896], [10.05, 6.815, 5.732], [9.191, 3.94, 8.002], [10.108, 4.736, 2.371]]}}, "run_times": ["melt and quench on the learned potential PET-MAD-S 1.6 (with VASP's single points, to correct its pressure), 6 runs (97 to 103 atoms): 7,205 to 9,702 s each on 4 vCPUs (AMD EPYC).", "r²SCAN+rVV10 relaxation in VASP, 6 runs (97 to 103 atoms): 512 to 2,250 s each on 16 vCPUs (AMD EPYC, Intel Xeon).", "r²SCAN response to a field in VASP, 4 runs (97 to 103 atoms): 1,470 to 3,840 s each on 16 vCPUs (AMD EPYC, Intel Xeon).", "r²SCAN+rVV10 force constants in VASP, 4 runs (97 to 103 atoms): 622 to 1,397 s each on 16 vCPUs (AMD EPYC, Intel Xeon).", "r²SCAN+rVV10 elastic constants in VASP, 6 runs (97 to 103 atoms): 1,096 to 3,556 s each on 16 vCPUs (AMD EPYC, Intel Xeon).", "HSE06 levels in VASP, 4 runs (97 to 103 atoms): 227 to 364 s each on 16 vCPUs (AMD EPYC, Intel Xeon).", "r²SCAN optical spectrum in VASP, 4 runs (97 to 103 atoms): 775 to 1,597 s each on 16 vCPUs (AMD EPYC, Intel Xeon)."]}